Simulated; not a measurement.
{"formula": "Ba2Ir2ZnSn3", "space_group": "Cm", "property": "optical response and colour of a metal", "method": {"name": "r²SCAN", "program": "dft", "known_error": "In our tests on 21 metals, its reflectance near 633 nm missed the measured one by 4 percentage points in the median, but by 19 to 28 in copper, TiN and AuAl₂, and in an earlier test by 38 in VN."}, "notes": ["The spectrum is that of independent particles, without local fields or spin–orbit coupling. The free electrons' damping isn't calculated, but taken as 0.1 eV. The transitions between bands are smeared by 0.1 eV, and their lifetimes, which would smooth peaks and dips, are left out.", "A reflectance is a flat surface's at normal incidence, and the colour is that of its mirror reflection in daylight. They and ε are means over polarisations. The film is free-standing and has that mean ε, and the sunlight is AM1.5G. The sphere is far smaller than the wavelength, and a value for a range is a mean over photon energy.", "The lowest plasmon is taken as the first energy at which ε₁ rises through zero with an ε₂ under 2, or under 5 if that zero is sharp. The strongest peak of energy loss can lie far higher. Over 8 eV ε₁ often grazes zero, so the plasmon can be many eV wide, and another zero could have counted. Its energy hasn't been tested against measurement."], "values": {"unscreened_plasma_energy_of_free_electrons_eV": 2.96, "least_unscreened_plasma_energy_over_polarisations_eV": 2.01, "polarisation_of_plasmon_and_onset": "in the direction in which the crystal conducts best", "lowest_plasmon_eV": 11.81, "interband_onset_eV": null, "reflectance_percent": {"450 nm": 39, "550 nm": 40, "633 nm": 46, "650 nm": 48}, "permittivity_at_633_nm": {"ε1": -1.0, "ε2": 11}, "interband_ε2": {"0.5 eV": 69, "0.75 eV": 44, "1 eV": 25, "1.25 eV": 22, "1.5 eV": 16, "2 eV": 10, "3 eV": 9.8, "5 eV": 6.6}, "plasmonic_quality_−ε1/ε2_at_633_nm": 0.1, "colour_CIELAB": {"L*": 70, "a*": 3, "b*": 1, "C*": 3}, "sunlight_absorbed_by_an_opaque_piece_percent": 48, "daylight_through_a_10_nm_film_percent": 40, "width_of_hyperbolic_range_eV": 0.0, "absorption_of_a_small_sphere_in_water_um2_per_um3": {"400 to 700 nm": 21, "700 to 1350 nm": 7.2}, "mean_interband_ε2_from_800_to_2500_nm": 32}, "structure": {"cell": {"a": 12.279, "b": 4.413, "c": 7.671, "beta": 90.27}, "sites": [["Ba", "2a", 0, 0, 0], ["Ba", "2a", 0.1051, 0, 0.5101], ["Ir", "2a", 0.262, 0, -0.0001], ["Ir", "2a", 0.8274, 0, 0.4965], ["Zn", "2a", 0.7441, 0, 0.8101], ["Sn", "2a", 0.3763, 0, 0.7], ["Sn", "2a", 0.3827, 0, 0.3047], ["Sn", "2a", 0.7158, 0, 0.1858]], "relaxed_in": "r²SCAN", "starting_structure": "a calculated one from the Open Quantum Materials Database"}, "ground_state": {"method": "r²SCAN", "program": "dft", "energy_above_hull_meV_per_atom": 40, "magnetic_order": "none"}, "notes_on_the_results": {"notes": ["The free electrons' plasma energy is 2.96 eV (3.8 along b, 2.8 at 3° from c and 2.0 nearly perpendicular to the bc plane). The plasmon is given for light polarised in the direction in which the crystal conducts best. That polarisation's ε₁ first rises through zero at 2.12 eV, but with an ε₂ of 8.9 that is too damped to count as a plasmon. The lowest zero that is sharp, or has little loss, is the plasmon at 11.81 eV.", "For light polarised in the direction in which the crystal conducts best, the ε₂ of the transitions between bands is already over 1 at 0.3 eV, the lowest energy that is looked at, so no onset is given. A clear window, in which it stays under 1 just above the plasmon, is looked for only where the plasmon lies under 5 eV.", "At 633 nm, by axis, ε is −3.4 + 8.9i along b, −1.2 + 12i along c and 1.4 + 11i along a. Depending on the polarisation, the reflectance runs from 42 to 50%, a contrast of 8 points.", "The absorption of a small sphere of it in water has no strong, clear peak between 0.5 and 5 eV, but rises to 55 μm² per μm³ by 5 eV. The sphere's plasmon needs ε₁ near −3.5 and a small ε₂.", "From 3.35 eV to 6.01 eV, ε₁ is negative for one polarisation and positive for another, and that is the widest of several such stretches. But to count as hyperbolic it has to be larger in size than ε₂ in both, and no such range is 0.05 eV wide. Within that stretch it comes nearest at 4.36 eV, where ε is −1.8 + 7.6i at 3° from c and 2.2 + 6.2i nearly perpendicular to the bc plane."]}, "run_times": {"this_property": ["r²SCAN single point with independent-particle optics (8 atoms, 288 k-points, 144-point k-mesh for the optics, 133 bands, k·p interpolation between the k-points): 2.2 min on 4 vCPUs (AMD EPYC)."]}}